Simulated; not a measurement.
{"formula": "Ba3CoSb2O9", "space_group": "P-3m1", "property": "Mössbauer parameters", "of": {"nucleus": "121Sb"}, "method": {"name": "r²SCAN", "program": "dft", "known_error": "In our tests its isomer shifts missed 16 measured ones by 0.5 mm/s on average, and its quadrupole couplings missed 83 measured ones of various elements, three of them Sb's, by 10% in the median."}, "notes": ["The parameters are for atoms at rest. Velocities are for the γ ray of 37.13 keV. They are calculated without the U, on the structure and in the magnetic order that r²SCAN+U gave. The coupling is eQVzz, for the ground level's tabulated quadrupole moment Q of −543 mb (Stone, IAEA, INDC(NDS)-0833, 2021).", "The hyperfine field rests on the calculated magnetic order, leaves out its orbital and dipolar parts, and isn't given as a value. At Sb in Pd₂MnSb it was 15% too large (Phys. Rev. C 13, OSTI 7362589).", "The isomer shift is against InSb, from the density at the nucleus by a straight line that is fitted to the measured shifts of 16 sites. In our tests that line put InSb itself at +0.47 mm/s, and not at zero. How well it ranks similar crystals hasn't been tested.", "Spin–orbit coupling is left out, which can move the gradients at and beside Sb. In our tests it moved some heavy elements' by next to nothing, and Bi's in Bi₂Se₃ by over half.", "The gradients are those of the magnetic state, whose order, uneven filling of the orbitals or slight distortion can give a site a gradient or an asymmetry that the structure's symmetry forbids.", "The remaining notes are on the crystal's structure and ground state.", "In our tests on oxides, the gap in r²SCAN with a U missed measured ones by 0.5 eV on average, and was about as often too wide as too narrow.", "r²SCAN+U can choose the wrong magnetic order, or give one to a crystal that really has none."], "caution": "Some of these results are doubtful; see the notes after them.", "values": {"sites": {"Sb": {"isomer_shift_mm_per_s": 7.53, "quadrupole_coupling_mm_per_s": -2.18, "Vzz_1e21_V_per_m2": 4.97, "asymmetry": 0.05, "Vzz_axis": "along c", "contact_hyperfine_field_T": null}}}, "structure": {"cell": {"a": 5.777, "c": 7.121}, "sites": [["Ba", "1a", 0, 0, 0], ["Ba", "2d", "1/3", "2/3", 0.3447], ["Co", "1b", 0, 0, 0.5], ["Sb", "2d", "1/3", "2/3", 0.8283], ["O", "3e", 0.5, 0, 0], ["O", "6i", 0.1708, 0.8292, 0.6779]], "relaxed_in": "r²SCAN+U (U = 2.3 eV on Co)", "starting_structure": "a calculated one from the Alexandria database"}, "ground_state": {"method": "r²SCAN+U", "program": "dft", "energy_above_hull_meV_per_atom": 0, "magnetic_order": "antiferromagnetic"}, "notes_on_the_results": {"notes": ["At Sb the calculation gives a contact hyperfine field of size 12.1 T.", "By Löwdin's projections, Sb's valence shell holds 0.95 s and 1.78 p electrons, of which the p orbital along the axis of Vzz holds 0.59 electrons, and the two across it 0.60 each on average. These counts move charge from anions to cations, so they compare only between sites with like neighbours, and to about 0.03 electron. In our tests an imbalance of under 0.2 electron followed the gradient poorly. In a few test crystals an s electron was worth about −19 mm/s of shift, and a p electron +1.", "By the DFT code in r²SCAN the crystal is a metal, with moments of up to 2.57 μB, so these values are of another state than the DFT code's in r²SCAN+U.", "The remaining notes are on the crystal's structure and ground state.", "The electrons with a U may settle in several states, and this is the lowest that a search found in this cell."]}, "run_times": {"this_property": ["r²SCAN single point, 3 runs (30 atoms, spin-polarised): from 27 s (24 k-points) to 2.0 min (240 k-points) on 16 vCPUs (AMD EPYC), summing to 4.5 min.", "r²SCAN single point with electric field gradients, 2 runs (30 atoms, spin-polarised): 71 s (135 k-points) and 1.7 min (270 k-points) on 16 vCPUs (AMD EPYC).", "Together these used 2.0 vCPU-hours."]}}